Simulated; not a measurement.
{"formula": "MgTeO4", "space_group": "P2/c", "property": "relaxed structure and formation energy", "method": {"name": "r²SCAN", "program": "our DFT code", "known_error": "On oxides and halides in our tests, it missed measured formation enthalpies by 0.07 eV per atom and volumes by 1% on average. Its competing phases and elements may have used one too. Put on one zero, their energies agreed within 0.13 meV per atom in nine of ten, but about one magnetic run in fifty ended in another state."}, "notes": ["A learned potential took the relaxation's first steps, and DFT finished it. No distortion of lower symmetry was looked for, except any that an order of spins or orbitals brings, so the crystal may be unstable against one.", "The values with spin–orbit coupling rest on a further run, with no atom moved. All the others leave it out. In our tests on six compounds, our DFT code and VASP differed by 0.01 eV per atom on average in the coupling's effect on the formation energy.", "The hull is built from a list of measured and predicted phases of these elements, in the same method. Most of those were relaxed by a learned potential and then loosely by DFT, which in a few left the potential's cell as it was.", "A label such as O1 counts that element's sites, in the structure's order.", "The formation energy is relative to hcp Mg, trigonal Te and O₂ molecules.", "The relaxed crystal is itself among the listed phases, one from the Materials Project.", "The gap in r²SCAN is typically 20 to 30% too narrow, by our tests."], "structure": {"cell": {"a": 4.689, "b": 5.599, "c": 5.038, "beta": 93.11}, "sites": [["Mg", "2e", 0, 0.1525, 0.25], ["Te", "2f", 0.5, 0.6662, 0.25], ["O", "4g", 0.24, 0.1229, 0.5949], ["O", "4g", 0.2818, 0.395, 0.0665]], "relaxed_in": "r²SCAN", "before_relaxation": {"source": "a calculated one from the Materials Project", "space_group": "P2/c", "cell": {"a": 4.692, "b": 5.586, "c": 5.03, "beta": 93.12}, "sites": [["Mg", "2e", 0, 0.1531, 0.25], ["Te", "2f", 0.5, 0.6665, 0.25], ["O", "4g", 0.2402, 0.1224, 0.5948], ["O", "4g", 0.282, 0.3955, 0.0662]]}}, "values": {"formation_energy_eV_per_atom": -1.775, "energy_above_hull_meV_per_atom": 0, "cohesive_energy_eV_per_atom": 4.33, "band_gap_eV": 2.5, "gap_is_direct": false, "least_direct_gap_eV": 2.62, "density_g_per_cm3": 5.43, "volume_Å3_per_atom": 11.01, "magnetic_order": "none", "formation_energy_with_spin_orbit_eV_per_atom": -1.763, "band_gap_with_spin_orbit_eV": 2.51, "least_direct_gap_with_spin_orbit_eV": 2.63, "dimensions_of_bonding": 3, "is_polar": false, "nearest_neighbours_Å": {"Te–O": 1.84, "Mg–O": 2.02}, "neighbours": {"Mg": "6 O (2 at 2.02, 2 at 2.09 and 2 at 2.14 Å) [MgO₆ octahedron, angles 84 to 101°]", "Te": "6 O (2 at 1.84, 2 at 1.97 and 2 at 2.03 Å) [TeO₆ octahedron, uneven bonds, angles 77 to 100°]", "O1": "1 Te at 1.84 Å and 2 Mg at 2.02 and 2.09 Å", "O2": "2 Te at 1.97 and 2.03 Å and 1 Mg at 2.14 Å"}, "shortest_distances_of_other_pairs_Å": {"Mg–Mg": 3.04}, "lowest_mixture_of_other_formulas": [{"formula": "Mg2TeO5", "space_group": "C2/c", "share_of_atoms": 0.667, "formation_energy_eV_per_atom": -2.116, "structure_is_from": "Alexandria"}, {"formula": "TeO3", "space_group": "R-3c", "share_of_atoms": 0.333, "formation_energy_eV_per_atom": -0.932, "structure_is_from": "the Materials Project"}], "energy_above_that_mixture_meV_per_atom": -54}, "notes_on_the_results": {"notes": ["Through its 6 O, Mg shares edges with 2 Mg, and corners with 8 Te. Through its 6 O, Te shares edges with 2 Te, and corners with 8 Mg.", "Another structure of this formula, one built by analogy with a form of CaTeO₄, in space group Pbcn, lies 35 meV per atom above the crystal.", "No moments survive from a start with parallel spins.", "The band gap is indirect, from the zone-boundary point k = (0, 0.5, 0) to Γ. The least direct gap lies at Γ. Here k is in the reciprocal axes of the conventional cell."]}, "run_times": {"relaxation_and_ground_state": ["Our DFT code, r²SCAN single point, 3 runs (12 atoms): from 6 s (48 k-points) to 15 s (300 k-points) on 4 vCPUs (Intel Xeon 6975P-C), summing to 32 s.", "Our DFT code, r²SCAN relaxation (12 atoms, 72 k-points, 6 steps): 10 s on 4 vCPUs (Intel Xeon 6975P-C).", "Our DFT code, r²SCAN single point with band energies, 2 runs (12 atoms, 72 k-points): 4 s (bands at 10 k-points) and 11 s (bands at 127 k-points) on 4 vCPUs.", "Our DFT code, r²SCAN+SOC single point with band energies (12 atoms, 48 k-points, bands at 14 k-points): 6 s on 16 vCPUs (AMD EPYC).", "Together these used 5.4 vCPU-minutes."]}}